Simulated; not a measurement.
{"material": "amorphous Ti₃₇Hf₃₂Al₃₁ oxide", "family": "amorphous high-κ oxides", "design": {"base": "Hf", "second": "Ti", "second_percent": 37, "third": "Al", "third_percent": 31, "fourth": null, "fourth_percent": 0, "nitrogen": 0}, "nominal_atomic_percent": {"Al": 10.9, "Hf": 11.25, "O": 64.85, "Ti": 13.01}, "method": "The learned potential PET-MAD-S 1.6 cooled 6 melts of about 100 atoms (starting temperature 4000 to 4300 K) at 88 to 95 K/ps, with its pressure corrected to DFT's, to 45% of their starting temperature, and then to 300 K in a few ps. r²SCAN+rVV10 then relaxed each glass's atoms and volume at 0 K. Springs kept the hot anions from pairing. So fast a quench leaves more disorder than a real glass has, and the composition may really crystallise or unmix. VASP then calculated the cells in r²SCAN+rVV10 at one k-point, without spin. A cell counts as relaxed if no force is over 0.15 eV/Å. A learned potential proposes how the ions follow a strain or a field, and directions in which it slides are pinned. That can leave one cell's modulus a fifth too high. The moduli are Voigt's averages, an upper bound. Neighbours are counted within 1.32 times the cation's usual distance to its three nearest anions, and their means are over the cations. The mean bond length averages each kind of bond's median. The formation energy is from the elements' crystals and molecules, whose runs had their own cutoff and k-meshes, with no correction. The electrons' responses are plain r²SCAN's. The spectrum is of independent electrons on a finer mesh, with the empty bands raised by HSE06's shift. Tauc's line is fitted where α is 30,000 to 200,000 per cm, and no gap is given where it ends well below the cells' lowest transitions. The index is at 633 nm, from ε∞ in a finite field, with that spectrum's dispersion.", "check_against_measurements": {"summary": "Against measurements on dense films and bulk glasses of oxides and oxynitrides, this method's mean error, and its root-mean-square error in a change, were: density 1% low and 5% (45 cases); Young's modulus 18% low and 21% (29 cases); index 1% high and 3% (34 cases); dielectric constant κ 3% low and 37% (76 cases); Tauc gap 13% low and 23% (31 cases, and 1 with no value). Over amorphous materials of all sorts, they were 1% high and 2% for 50 bond lengths, and 1% high and 13% for 53 coordination numbers. No formation energy or thermal conductivity was compared.", "properties": {"density": {"bar": "met", "least_change_taken_as_resolved": "12%"}, "Young's modulus": {"bar": "missed, with an error in a change of 21% (23% among films), against a bar of 11% and 64% for predicting no change", "least_change_taken_as_resolved": "26%"}, "refractive index": {"bar": "missed, with an error in a change of 4.1% among films, against a bar of 3.5% and 19% for predicting no change", "least_change_taken_as_resolved": "7%"}, "dielectric constant κ": {"bar": "missed, with an error in a change of 37% (45% among films), against a bar of 15% and 90% for predicting no change", "least_change_taken_as_resolved": "57%"}, "Tauc gap": {"bar": "missed, with an error in a change of 23%, against a bar of 9% and 39% for predicting no change", "least_change_taken_as_resolved": "26%"}, "mean bond length": {"bar": "missed, with an error in a change of 2.7% among films, against a bar of 2% and 22% for predicting no change", "least_change_taken_as_resolved": "4%"}, "mean coordination number": {"bar": "missed, with an error in a change of 13% (15% among films), against a bar of 10% and 69% for predicting no change", "least_change_taken_as_resolved": "17%"}}}, "density_g_per_cm3": {"mean": 5.693, "standard_error": 0.051, "cells": 6}, "youngs_modulus_gpa": {"mean": 134.459, "standard_error": 7.704, "cells": 6}, "refractive_index": {"mean": 2.095, "standard_error": 0.014, "cells": 4}, "static_dielectric_constant": {"mean": 19.07, "standard_error": 0.511, "cells": 4}, "tauc_gap_ev": {"mean": 4.292, "standard_error": 0.011, "cells": 4}, "mean_coordination": {"mean": 5.616, "standard_error": 0.043, "cells": 6}, "mean_bond_length_angstrom": {"mean": 1.973, "standard_error": 0.003, "cells": 6}, "formation_energy_ev_per_atom": {"mean": -3.41, "standard_error": 0.006, "cells": 6}, "reuss_lower_bound_on_youngs_modulus_gpa": 114.686, "neighbours": {"Al": {"O": {"number": 4.667, "median_distance_angstrom": 1.817}}, "Hf": {"O": {"number": 6.597, "median_distance_angstrom": 2.106}}, "O": {"Al": {"number": 0.792, "median_distance_angstrom": 1.817}, "Hf": {"number": 1.136, "median_distance_angstrom": 2.106}, "Ti": {"number": 1.118, "median_distance_angstrom": 1.947}}, "Ti": {"O": {"number": 5.577, "median_distance_angstrom": 1.947}}}, "spectrum": {"note": "Near and below the gap it includes the defect states that so fast a quench leaves.", "photon_energy_ev": [3.3, 3.8, 4.3, 4.8, 5.3, 5.8, 6.3, 6.8, 7.3], "epsilon_2": [0.0, 0.005, 0.041, 0.607, 2.074, 3.14, 3.469, 3.389, 3.673]}, "notes_on_the_results": {"remarks": ["HSE06's highest filled and lowest empty levels at Γ, which may be a defect's, lie 4.33, 4.42, 3.70, 4.11 eV apart in the cells. It puts the six levels on each side of the gap 1.24 eV further apart, on average, than r²SCAN does.", "Tauc's line is fitted to the cells' mean r²SCAN spectrum of independent electrons, raised by that much, where α is 30,000 to 200,000 cm⁻¹. α first reaches 10,000 cm⁻¹ at 4.50 eV and 100,000 cm⁻¹ at 5.00 eV.", "The cells' own indices are 2.119, 2.054, 2.109, 2.099, and those cells' mean density is 5.680 g/cm³."]}, "run_times": ["melt and quench on the learned potential PET-MAD-S 1.6 (with VASP's single points, to correct its pressure), 6 runs (97 to 102 atoms): 3,248 to 3,753 s each on 4 vCPUs (Intel Xeon).", "r²SCAN+rVV10 relaxation in VASP, 6 runs (97 to 102 atoms): 338 to 1,537 s each on 16 vCPUs (AMD EPYC, Intel Xeon).", "r²SCAN response to a field in VASP, 4 runs (97 to 102 atoms): 1,204 to 1,875 s each on 16 vCPUs (AMD EPYC, Intel Xeon).", "r²SCAN+rVV10 force constants in VASP, 4 runs (97 to 102 atoms): 550 to 913 s each on 16 vCPUs (AMD EPYC).", "r²SCAN+rVV10 elastic constants in VASP, 6 runs (97 to 102 atoms): 938 to 2,250 s each on 16 vCPUs (AMD EPYC, Intel Xeon).", "HSE06 levels in VASP, 4 runs (97 to 102 atoms): 154 to 289 s each on 16 vCPUs (AMD EPYC, Intel Xeon).", "r²SCAN optical spectrum in VASP, 4 runs (97 to 102 atoms): 454 to 847 s each on 16 vCPUs (AMD EPYC, Intel Xeon)."]}